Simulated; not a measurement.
{"material": "amorphous Al₀.₆Si₀.₄O₁.₇ on InAs", "family": "amorphous insulators on silicon, germanium and other cubic channels", "design": {"channel": "InAs", "host": "Al", "guest": "Si", "share": 0.4, "nitrogen": 0}, "what": "one periodic stack of amorphous Al₀.₆Si₀.₄O₁.₇ and InAs(001), with two interfaces", "formula": "Al40In48As40O126Si27", "method": "A stack is periodic, with two abrupt interfaces on InAs(001), and has no native oxide, interlayer, hydrogen or fixed charge. Both of the channel's faces end in In. The insulator has just enough extra anions to take the electrons of the faces' cut bonds. The insulator was melted and quenched between the faces by the learned potential PET-MAD, with every mass set to 25 u, under restraints that keep the channel whole, its back bonds free of anions, the anions apart and the film unpolarised. Then r²SCAN relaxed it for up to about eight steps at one k-point, with the channel's inner planes held, and lined up the two sides by the potentials at their atoms. The insulator's edges are medians over 6 cells of the glass alone, which PET-MAD quenched and r²SCAN relaxed. They are from PBE0 with 1/ε∞ of exact exchange, in one snapshot of PET-MAD's zero-point and 300 K vibrations. The channel's edges are HSE06's at r²SCAN's lattice, with the valence edge raised as spin–orbit coupling raises r²SCAN's. The code is our DFT code, but for the channel's lattice and spin–orbit shift and the glass's ε∞, which are VASP's.", "check_against_measurements": {"summary": "This method failed its check, against internal photoemission from one group on 12 channels and photoemission from seven groups on silicon. Between channels, a change in the insulator's conduction edge over the channel's valence edge was 0.68 eV off (root mean square), where 0.5 was allowed and predicting no change gives 0.70. A change of insulator was 0.69 eV off for electrons, against 0.64, and 0.87 for holes, against 0.92. Without silica, both were about twice as far off as predicting no change. Against internal photoemission, the conduction edges of insulators other than silica lay 0.5 eV too low on silicon, on average, and 0.5 eV too high on germanium. Barriers for holes were 0.7 eV too high on average, and Al₂O₃'s and HfO₂'s on silicon 0.9 to 2.3 eV too high. Nine of the alloy channels weren't compared, SiGe among them. The channel's gap, which the barrier for electrons subtracts, is unchecked, as are the density, the permittivity and the bonds.", "properties": {}}, "caveats": ["The potential feels no long-range field, and it sets where the ions near the interface end up, and so the interface's dipole. Melting eight pairs again in r²SCAN moved their mean barriers by up to 0.7 eV, and the standard errors leave that out.", "A stack has a gap if r²SCAN gives it over 0.3 eV at its one k-point. The others are averaged in, and the mean is unsound if they are the majority.", "By our own rule, a cell is partly crystallised if its cations' strongest Bragg peak is over half a perfect crystal's. Glassy ones have 0.15 to 0.4 of it, and some lie between.", "The hybrid's gaps of these glasses can miss those of real films by about 2 eV either way. Silica's is 9.9 eV against a measured 8.9 (Afanas'ev and Stesmans, 2000)."], "against_photoemission": "This very pair wasn't compared. In the check's Al₂O₃ on InAs, the insulator's conduction edge over the channel's valence edge is 0.26 eV above one group's measured value, and the barrier for holes is 0.80 eV above what follows from that group's gap of the insulator. This design may miss by another amount.", "this_stack": {"electron_barrier_ev": 4.605, "hole_barrier_ev": 3.3, "r2scan_gap_at_one_k_point_ev": 1.128}, "mean_of_all_stacks": {"electron_barrier_ev": 4.294, "hole_barrier_ev": 3.61, "percent_with_a_gap": 100.0}, "partly_crystallised": false, "strongest_bragg_peak_of_the_cations": 0.216, "mean_atom_of_the_channel_faces": {"bonds_to_insulator_anions": 2.375, "bonds_to_insulator_cations": 0.312, "bonds_along_the_face": 0.0, "share_with_under_four_bonds": 0.0}, "largest_force_left_ev_angstrom": 0.126, "quench_ps": 13.8, "structure_from_learned_potential": {"lattice_angstrom": [[12.219, 0.0, 0.0], [0.0, 12.219, 0.0], [0.0, 0.0, 33.735]], "sites_fractional": [["In", 0.0192, 0.0223, 0.4606], ["In", 0.2524, 0.2232, 0.4445], ["In", 0.015, 0.5107, 0.4435], ["In", 0.2402, 0.7524, 0.4407], ["In", 0.4907, 0.9855, 0.4478], ["In", 0.7783, 0.2863, 0.4454], ["In", 0.4854, 0.5161, 0.4494], ["In", 0.7322, 0.7087, 0.4602], ["As", 0.1385, 0.3728, 0.4054], ["As", 0.3847, 0.1162, 0.3999], ["As", 0.1154, 0.891, 0.4075], ["As", 0.3784, 0.6366, 0.3998], ["As", 0.6172, 0.3833, 0.408], ["As", 0.8887, 0.1344, 0.4074], ["As", 0.6407, 0.8686, 0.413], ["As", 0.874, 0.6329, 0.4064], ["In", 0.0048, 0.2528, 0.3607], ["In", 0.2473, 0.9983, 0.3594], ["In", 0.0005, 0.7569, 0.3615], ["In", 0.2533, 0.5022, 0.3599], ["In", 0.5059, 0.255, 0.3602], ["In", 0.7597, 0.0079, 0.3644], ["In", 0.5143, 0.7616, 0.3609], ["In", 0.7488, 0.5018, 0.3618], ["As", 0.125, 0.125, 0.3169], ["As", 0.375, 0.375, 0.3169], ["As", 0.125, 0.625, 0.3169], ["As", 0.375, 0.875, 0.3169], ["As", 0.625, 0.125, 0.3169], ["As", 0.875, 0.375, 0.3169], ["As", 0.625, 0.625, 0.3169], ["As", 0.875, 0.875, 0.3169], ["In", 0.0, 0.0, 0.2716], ["In", 0.25, 0.25, 0.2716], ["In", 0.0, 0.5, 0.2716], ["In", 0.25, 0.75, 0.2716], ["In", 0.5, 0.0, 0.2716], ["In", 0.75, 0.25, 0.2716], ["In", 0.5, 0.5, 0.2716], ["In", 0.75, 0.75, 0.2716], ["As", 0.125, 0.375, 0.2264], ["As", 0.375, 0.125, 0.2264], ["As", 0.125, 0.875, 0.2264], ["As", 0.375, 0.625, 0.2264], ["As", 0.625, 0.375, 0.2264], ["As", 0.875, 0.125, 0.2264], ["As", 0.625, 0.875, 0.2264], ["As", 0.875, 0.625, 0.2264], ["In", 0.0, 0.25, 0.1811], ["In", 0.25, 0.0, 0.1811], ["In", 0.0, 0.75, 0.1811], ["In", 0.25, 0.5, 0.1811], ["In", 0.5, 0.25, 0.1811], ["In", 0.75, 0.0, 0.1811], ["In", 0.5, 0.75, 0.1811], ["In", 0.75, 0.5, 0.1811], ["As", 0.125, 0.125, 0.1358], ["As", 0.375, 0.375, 0.1358], ["As", 0.125, 0.625, 0.1358], ["As", 0.375, 0.875, 0.1358], ["As", 0.625, 0.125, 0.1358], ["As", 0.875, 0.375, 0.1358], ["As", 0.625, 0.625, 0.1358], ["As", 0.875, 0.875, 0.1358], ["In", 0.0012, 0.9997, 0.0937], ["In", 0.2415, 0.2565, 0.0883], ["In", 0.0035, 0.4951, 0.0896], ["In", 0.2509, 0.7519, 0.0918], ["In", 0.4988, 0.0003, 0.0877], ["In", 0.7443, 0.2551, 0.0908], ["In", 0.5034, 0.4971, 0.0916], ["In", 0.7506, 0.7484, 0.0892], ["As", 0.1431, 0.397, 0.0377], ["As", 0.3703, 0.136, 0.0399], ["As", 0.1236, 0.8786, 0.0492], ["As", 0.4033, 0.6488, 0.0522], ["As", 0.6201, 0.3769, 0.0429], ["As", 0.8837, 0.133, 0.0522], ["As", 0.6296, 0.876, 0.0398], ["As", 0.8566, 0.6008, 0.0446], ["In", 0.9852, 0.2789, 0.0069], ["In", 0.2442, 0.0055, 0.9991], ["In", 0.0101, 0.7165, 0.016], ["In", 0.302, 0.5617, 0.9942], ["In", 0.473, 0.2883, 0.994], ["In", 0.7599, 0.0156, 0.005], ["In", 0.5269, 0.7387, 0.99], ["In", 0.7347, 0.4818, 0.9853], ["O", 0.5192, 0.4569, 0.6607], ["Al", 0.2227, 0.5377, 0.8369], ["Al", 0.6145, 0.2734, 0.9148], ["O", 0.5456, 0.1271, 0.792], ["O", 0.5397, 0.1073, 0.4872], ["O", 0.9817, 0.0414, 0.8194], ["O", 0.5459, 0.0714, 0.62], ["Al", 0.9764, 0.044, 0.9448], ["O", 0.1786, 0.5728, 0.5484], ["Al", 0.5802, 0.4221, 0.7719], ["O", 0.5888, 0.5899, 0.9684], ["Si", 0.5963, 0.9621, 0.6385], ["Al", 0.3897, 0.7792, 0.8341], ["Al", 0.1795, 0.262, 0.8612], ["O", 0.718, 0.1423, 0.7344], ["Al", 0.9581, 0.6189, 0.8633], ["Al", 0.9757, 0.9649, 0.6034], ["O", 0.494, 0.0357, 0.8887], ["O", 0.6362, 0.7434, 0.6925], ["O", 0.9291, 0.253, 0.5896], ["Al", 0.5187, 0.7547, 0.6664], ["O", 0.6911, 0.9864, 0.6696], ["Si", 0.6405, 0.4094, 0.6432], ["O", 0.1041, 0.9716, 0.7577], ["Al", 0.7838, 0.0698, 0.6936], ["Al", 0.0038, 0.1816, 0.814], ["O", 0.9276, 0.4753, 0.6314], ["O", 0.8839, 0.9767, 0.5644], ["O", 0.6979, 0.5283, 0.7244], ["O", 0.6928, 0.6664, 0.8826], ["O", 0.8549, 0.6445, 0.68], ["O", 0.5232, 0.3274, 0.81], ["Al", 0.2331, 0.5925, 0.5038], ["O", 0.0351, 0.617, 0.7328], ["O", 0.1559, 0.6486, 0.9864], ["O", 0.7224, 0.2152, 0.8195], ["O", 0.3972, 0.8434, 0.8815], ["Si", 0.8242, 0.9382, 0.5254], ["O", 0.2285, 0.2334, 0.6268], ["O", 0.2779, 0.0374, 0.6673], ["O", 0.0894, 0.9883, 0.6813], ["O", 0.7552, 0.2607, 0.9097], ["Al", 0.051, 0.9722, 0.8598], ["Si", 0.7644, 0.415, 0.7191], ["O", 0.9014, 0.7161, 0.8967], ["O", 0.8545, 0.6738, 0.593], ["Al", 0.4976, 0.5453, 0.8448], ["Al", 0.4342, 0.5696, 0.6403], ["O", 0.9129, 0.9162, 0.6458], ["Si", 0.2096, 0.2465, 0.764], ["O", 0.2194, 0.7539, 0.9108], ["O", 0.9249, 0.226, 0.7721], ["Al", 0.2087, 0.4305, 0.7057], ["Si", 0.3075, 0.8237, 0.7607], ["O", 0.7506, 0.1902, 0.4924], ["O", 0.6656, 0.664, 0.5561], ["Al", 0.7284, 0.6593, 0.7112], ["O", 0.3138, 0.095, 0.9274], ["O", 0.2498, 0.5649, 0.726], ["Si", 0.8085, 0.2323, 0.9515], ["Si", 0.519, 0.5008, 0.9413], ["Si", 0.3692, 0.821, 0.5182], ["O", 0.4967, 0.5039, 0.5486], ["Si", 0.0368, 0.4134, 0.6433], ["Al", 0.4225, 0.1579, 0.8979], ["Al", 0.6241, 0.5401, 0.5311], ["O", 0.1039, 0.6274, 0.8651], ["Al", 0.3935, 0.6069, 0.7311], ["O", 0.1529, 0.4101, 0.8519], ["O", 0.3117, 0.54, 0.6211], ["O", 0.8876, 0.958, 0.9701], ["Al", 0.1769, 0.136, 0.5181], ["Al", 0.1605, 0.7678, 0.9579], ["O", 0.0224, 0.7954, 0.9589], ["O", 0.2837, 0.868, 0.5502], ["O", 0.8953, 0.4123, 0.7203], ["Si", 0.9514, 0.196, 0.6322], ["O", 0.6111, 0.8634, 0.8702], ["O", 0.3121, 0.9161, 0.7255], ["Al", 0.9045, 0.8444, 0.9338], ["O", 0.8633, 0.4316, 0.4673], ["O", 0.2226, 0.1472, 0.735], ["O", 0.7028, 0.9953, 0.5211], ["O", 0.7238, 0.3579, 0.7608], ["Si", 0.5912, 0.2131, 0.8238], ["Al", 0.0275, 0.328, 0.5645], ["O", 0.8409, 0.3408, 0.9789], ["O", 0.1453, 0.2145, 0.8063], ["O", 0.8537, 0.1477, 0.6582], ["O", 0.5094, 0.6829, 0.619], ["O", 0.1323, 0.9971, 0.5169], ["O", 0.7158, 0.3594, 0.6791], ["Al", 0.3982, 0.9924, 0.6894], ["O", 0.8451, 0.6062, 0.5155], ["O", 0.1188, 0.0628, 0.9561], ["O", 0.711, 0.758, 0.8108], ["O", 0.9651, 0.9549, 0.9023], ["O", 0.1126, 0.8458, 0.8503], ["O", 0.5414, 0.3002, 0.7321], ["O", 0.611, 0.4005, 0.9417], ["O", 0.0896, 0.893, 0.586], ["O", 0.8062, 0.5657, 0.9407], ["Si", 0.0129, 0.3996, 0.8462], ["Al", 0.4571, 0.3858, 0.7049], ["O", 0.9896, 0.8069, 0.7059], ["O", 0.1438, 0.6106, 0.463], ["Si", 0.8375, 0.747, 0.7956], ["O", 0.3628, 0.4818, 0.8341], ["Si", 0.8483, 0.4661, 0.5149], ["Si", 0.7994, 0.689, 0.5513], ["O", 0.5945, 0.5191, 0.8096], ["Al", 0.3576, 0.8006, 0.9314], ["O", 0.7957, 0.8028, 0.5257], ["O", 0.4885, 0.0799, 0.7095], ["Al", 0.9857, 0.3595, 0.7548], ["Si", 0.7832, 0.6768, 0.9185], ["O", 0.4611, 0.3315, 0.5033], ["O", 0.1099, 0.1636, 0.4712], ["O", 0.3136, 0.1659, 0.501], ["Al", 0.2732, 0.2545, 0.5802], ["Al", 0.5646, 0.7596, 0.5796], ["Si", 0.188, 0.1223, 0.9191], ["O", 0.0381, 0.095, 0.6195], ["O", 0.3354, 0.8765, 0.8031], ["O", 0.5115, 0.6979, 0.8392], ["Al", 0.9721, 0.965, 0.7714], ["O", 0.727, 0.441, 0.5306], ["O", 0.9474, 0.4807, 0.8738], ["O", 0.7043, 0.5164, 0.6267], ["Si", 0.4044, 0.4275, 0.529], ["O", 0.3142, 0.3128, 0.7785], ["O", 0.1282, 0.3424, 0.741], ["O", 0.9835, 0.4185, 0.8007], ["O", 0.6227, 0.8683, 0.6053], ["O", 0.5971, 0.1802, 0.5483], ["O", 0.414, 0.4465, 0.9669], ["O", 0.1907, 0.7579, 0.7559], ["O", 0.0067, 0.2673, 0.8561], ["O", 0.3455, 0.4992, 0.4925], ["Si", 0.1565, 0.6308, 0.7532], ["Al", 0.5627, 0.1566, 0.7407], ["Si", 0.6367, 0.7452, 0.8501], ["O", 0.7188, 0.1535, 0.9728], ["O", 0.2272, 0.0608, 0.5791], ["O", 0.1119, 0.4767, 0.6735], ["O", 0.4232, 0.6551, 0.6836], ["O", 0.333, 0.2451, 0.8601], ["Al", 0.4518, 0.1943, 0.5201], ["O", 0.2807, 0.6858, 0.843], ["Al", 0.7771, 0.2256, 0.7724], ["O", 0.0166, 0.2883, 0.6581], ["Si", 0.51, 0.9113, 0.8965], ["Si", 0.9391, 0.6908, 0.715], ["O", 0.3058, 0.7162, 0.4972], ["O", 0.496, 0.8639, 0.9421], ["Al", 0.189, 0.0143, 0.7185], ["O", 0.4099, 0.2071, 0.5712], ["O", 0.379, 0.8963, 0.4784], ["O", 0.832, 0.7032, 0.7471], ["O", 0.4816, 0.7887, 0.539], ["O", 0.6024, 0.312, 0.6149], ["O", 0.4861, 0.8974, 0.6621], ["O", 0.1596, 0.5627, 0.7926], ["Al", 0.2215, 0.4952, 0.5872], ["O", 0.8959, 0.9942, 0.7211], ["O", 0.9052, 0.6565, 0.818], ["Si", 0.1733, 0.74, 0.866], ["O", 0.3089, 0.3921, 0.5607], ["O", 0.4943, 0.2224, 0.9386], ["O", 0.7716, 0.7883, 0.9442], ["Si", 0.6589, 0.1183, 0.5128], ["Si", 0.1814, 0.9473, 0.5594], ["O", 0.8884, 0.9484, 0.4842], ["O", 0.3886, 0.6779, 0.9559], ["O", 0.9326, 0.1787, 0.95], ["O", 0.145, 0.25, 0.5478], ["Si", 0.9745, 0.9292, 0.6872], ["Al", 0.3821, 0.3373, 0.8223], ["O", 0.1422, 0.0747, 0.8766], ["Al", 0.1913, 0.0979, 0.6316], ["O", 0.1671, 0.2505, 0.9137], ["O", 0.895, 0.8618, 0.7915], ["Al", 0.5416, 0.1949, 0.5965], ["O", 0.5546, 0.2222, 0.8703], ["O", 0.6126, 0.5956, 0.4811], ["O", 0.4951, 0.5276, 0.896], ["O", 0.1048, 0.4113, 0.5995], ["O", 0.9571, 0.4191, 0.5341], ["Al", 0.8346, 0.5771, 0.6311], ["O", 0.3256, 0.3693, 0.6923], ["O", 0.4722, 0.4917, 0.7419], ["O", 0.3978, 0.7242, 0.7597], ["O", 0.2674, 0.8648, 0.9669]]}, "structure_after_r2scan": {"lattice_angstrom": [[12.219, 0.0, 0.0], [0.0, 12.219, 0.0], [0.0, 0.0, 33.735]], "sites_fractional": [["In", 0.0154, 0.0068, 0.4633], ["In", 0.2454, 0.2106, 0.4514], ["In", 0.0101, 0.5038, 0.4443], ["In", 0.2384, 0.7451, 0.4434], ["In", 0.4789, 0.9745, 0.4485], ["In", 0.772, 0.277, 0.448], ["In", 0.4816, 0.5167, 0.4505], ["In", 0.7279, 0.71, 0.4623], ["As", 0.1364, 0.3629, 0.4087], ["As", 0.3776, 0.1141, 0.4026], ["As", 0.1144, 0.8838, 0.4088], ["As", 0.3742, 0.6331, 0.4002], ["As", 0.6131, 0.3789, 0.4103], ["As", 0.8865, 0.1277, 0.4099], ["As", 0.6357, 0.8649, 0.4138], ["As", 0.8694, 0.63, 0.4085], ["In", 0.0009, 0.2482, 0.3621], ["In", 0.2442, 0.9954, 0.3605], ["In", 0.9971, 0.7525, 0.3625], ["In", 0.2477, 0.4953, 0.3615], ["In", 0.5018, 0.2511, 0.3616], ["In", 0.7568, 0.0054, 0.3654], ["In", 0.5111, 0.7585, 0.3614], ["In", 0.7452, 0.4981, 0.3634], ["As", 0.125, 0.125, 0.3169], ["As", 0.375, 0.375, 0.3169], ["As", 0.125, 0.625, 0.3169], ["As", 0.375, 0.875, 0.3169], ["As", 0.625, 0.125, 0.3169], ["As", 0.875, 0.375, 0.3169], ["As", 0.625, 0.625, 0.3169], ["As", 0.875, 0.875, 0.3169], ["In", 0.0, 0.0, 0.2716], ["In", 0.25, 0.25, 0.2716], ["In", 0.0, 0.5, 0.2716], ["In", 0.25, 0.75, 0.2716], ["In", 0.5, 0.0, 0.2716], ["In", 0.75, 0.25, 0.2716], ["In", 0.5, 0.5, 0.2716], ["In", 0.75, 0.75, 0.2716], ["As", 0.125, 0.375, 0.2264], ["As", 0.375, 0.125, 0.2264], ["As", 0.125, 0.875, 0.2264], ["As", 0.375, 0.625, 0.2264], ["As", 0.625, 0.375, 0.2264], ["As", 0.875, 0.125, 0.2264], ["As", 0.625, 0.875, 0.2264], ["As", 0.875, 0.625, 0.2264], ["In", 0.0, 0.25, 0.1811], ["In", 0.25, 0.0, 0.1811], ["In", 0.0, 0.75, 0.1811], ["In", 0.25, 0.5, 0.1811], ["In", 0.5, 0.25, 0.1811], ["In", 0.75, 0.0, 0.1811], ["In", 0.5, 0.75, 0.1811], ["In", 0.75, 0.5, 0.1811], ["As", 0.125, 0.125, 0.1358], ["As", 0.375, 0.375, 0.1358], ["As", 0.125, 0.625, 0.1358], ["As", 0.375, 0.875, 0.1358], ["As", 0.625, 0.125, 0.1358], ["As", 0.875, 0.375, 0.1358], ["As", 0.625, 0.625, 0.1358], ["As", 0.875, 0.875, 0.1358], ["In", 0.0037, 0.9977, 0.0934], ["In", 0.2426, 0.2542, 0.0874], ["In", 0.002, 0.4956, 0.0887], ["In", 0.2492, 0.7535, 0.0913], ["In", 0.4982, 0.9996, 0.0875], ["In", 0.7455, 0.2537, 0.0906], ["In", 0.503, 0.4975, 0.0913], ["In", 0.7497, 0.7476, 0.089], ["As", 0.1395, 0.392, 0.0367], ["As", 0.3699, 0.1302, 0.0394], ["As", 0.1256, 0.8807, 0.0473], ["As", 0.3989, 0.6464, 0.0523], ["As", 0.6181, 0.3728, 0.0435], ["As", 0.884, 0.1299, 0.0524], ["As", 0.6224, 0.8695, 0.04], ["As", 0.8515, 0.5985, 0.0445], ["In", 0.9815, 0.2718, 0.0048], ["In", 0.2505, 0.0024, 0.9935], ["In", 0.0049, 0.719, 0.0184], ["In", 0.292, 0.5528, 0.996], ["In", 0.4725, 0.282, 0.9941], ["In", 0.7552, 0.0098, 0.0077], ["In", 0.5182, 0.7312, 0.9891], ["In", 0.7267, 0.4747, 0.9852], ["O", 0.5113, 0.4433, 0.6632], ["Al", 0.2133, 0.5221, 0.8371], ["Al", 0.6019, 0.2645, 0.9142], ["O", 0.535, 0.1117, 0.7923], ["O", 0.5337, 0.0882, 0.4896], ["O", 0.9728, 0.0247, 0.8201], ["O", 0.5408, 0.0545, 0.6226], ["Al", 0.9644, 0.0332, 0.9453], ["O", 0.1741, 0.5579, 0.549], ["Al", 0.5745, 0.408, 0.773], ["O", 0.5802, 0.5808, 0.9689], ["Si", 0.5902, 0.9443, 0.6408], ["Al", 0.3776, 0.7598, 0.8304], ["Al", 0.1696, 0.2495, 0.8608], ["O", 0.7093, 0.1255, 0.7354], ["Al", 0.9473, 0.6025, 0.8646], ["Al", 0.9699, 0.9432, 0.6048], ["O", 0.4719, 0.021, 0.888], ["O", 0.6248, 0.7265, 0.6966], ["O", 0.9267, 0.2327, 0.5899], ["Al", 0.5104, 0.7386, 0.6689], ["O", 0.6839, 0.9679, 0.6724], ["Si", 0.6313, 0.3942, 0.6449], ["O", 0.0979, 0.9524, 0.759], ["Al", 0.7772, 0.053, 0.6951], ["Al", 0.9957, 0.1645, 0.8144], ["O", 0.9214, 0.4587, 0.6315], ["O", 0.8816, 0.9546, 0.5648], ["O", 0.6867, 0.5091, 0.7274], ["O", 0.6802, 0.658, 0.8832], ["O", 0.8425, 0.6235, 0.6817], ["O", 0.515, 0.3121, 0.8108], ["Al", 0.2298, 0.576, 0.5044], ["O", 0.023, 0.5968, 0.7336], ["O", 0.1494, 0.6468, 0.9904], ["O", 0.7129, 0.1964, 0.8206], ["O", 0.3861, 0.8237, 0.8794], ["Si", 0.8193, 0.9196, 0.5259], ["O", 0.2239, 0.2122, 0.6276], ["O", 0.2685, 0.0157, 0.6668], ["O", 0.0792, 0.9674, 0.6827], ["O", 0.742, 0.2491, 0.9115], ["Al", 0.0405, 0.9562, 0.8607], ["Si", 0.7555, 0.397, 0.7207], ["O", 0.8915, 0.7041, 0.897], ["O", 0.8484, 0.6617, 0.596], ["Al", 0.4888, 0.5308, 0.8452], ["Al", 0.4248, 0.5551, 0.6434], ["O", 0.903, 0.8978, 0.6468], ["Si", 0.2009, 0.2287, 0.7642], ["O", 0.21, 0.7329, 0.9117], ["O", 0.9163, 0.2089, 0.7727], ["Al", 0.1998, 0.4135, 0.7066], ["Si", 0.289, 0.8101, 0.762], ["O", 0.7427, 0.1738, 0.4933], ["O", 0.6622, 0.6453, 0.5588], ["Al", 0.7173, 0.6394, 0.7131], ["O", 0.3006, 0.087, 0.9309], ["O", 0.2398, 0.5475, 0.7276], ["Si", 0.7963, 0.2238, 0.9533], ["Si", 0.5083, 0.4923, 0.9422], ["Si", 0.3677, 0.8012, 0.5203], ["O", 0.4941, 0.4872, 0.5464], ["Si", 0.0299, 0.3961, 0.6435], ["Al", 0.4104, 0.1469, 0.8983], ["Al", 0.6225, 0.5254, 0.5308], ["O", 0.0927, 0.6102, 0.8663], ["Al", 0.3822, 0.5921, 0.7343], ["O", 0.1424, 0.3956, 0.8518], ["O", 0.303, 0.5262, 0.6234], ["O", 0.8777, 0.9471, 0.9716], ["Al", 0.1762, 0.1068, 0.5246], ["Al", 0.1517, 0.7587, 0.9581], ["O", 0.0131, 0.7857, 0.9592], ["O", 0.2785, 0.8415, 0.5525], ["O", 0.8863, 0.3952, 0.721], ["Si", 0.9464, 0.1766, 0.6328], ["O", 0.5982, 0.8531, 0.8684], ["O", 0.3024, 0.8981, 0.726], ["Al", 0.8939, 0.8334, 0.9347], ["O", 0.8615, 0.4208, 0.4685], ["O", 0.2127, 0.1294, 0.7351], ["O", 0.6992, 0.9783, 0.5226], ["O", 0.7167, 0.3397, 0.7626], ["Si", 0.5814, 0.1969, 0.8241], ["Al", 0.0264, 0.3077, 0.5652], ["O", 0.8329, 0.333, 0.9797], ["O", 0.1369, 0.1973, 0.8068], ["O", 0.8486, 0.1293, 0.6593], ["O", 0.5028, 0.6656, 0.6219], ["O", 0.1252, 0.9669, 0.5176], ["O", 0.7062, 0.3431, 0.6807], ["Al", 0.3887, 0.9754, 0.69], ["O", 0.8474, 0.5881, 0.52], ["O", 0.1058, 0.0546, 0.9569], ["O", 0.7018, 0.7457, 0.8108], ["O", 0.9526, 0.944, 0.903], ["O", 0.1006, 0.8289, 0.8527], ["O", 0.5337, 0.2855, 0.7331], ["O", 0.5985, 0.3895, 0.9429], ["O", 0.0839, 0.868, 0.589], ["O", 0.7959, 0.5546, 0.9399], ["Si", 0.0022, 0.3842, 0.8462], ["Al", 0.4485, 0.3715, 0.7069], ["O", 0.9785, 0.7866, 0.7065], ["O", 0.1404, 0.6023, 0.4644], ["Si", 0.8284, 0.73, 0.7964], ["O", 0.3538, 0.4663, 0.8343], ["Si", 0.8471, 0.45, 0.5164], ["Si", 0.7959, 0.6717, 0.5536], ["O", 0.5886, 0.5026, 0.8115], ["Al", 0.3478, 0.7829, 0.9295], ["O", 0.7885, 0.7839, 0.5264], ["O", 0.4766, 0.0639, 0.7108], ["Al", 0.9764, 0.3424, 0.7553], ["Si", 0.7728, 0.6669, 0.9183], ["O", 0.4505, 0.3078, 0.5051], ["O", 0.1066, 0.1438, 0.4776], ["O", 0.3103, 0.1369, 0.5046], ["Al", 0.2707, 0.2457, 0.5824], ["Al", 0.5614, 0.7401, 0.5823], ["Si", 0.1747, 0.1108, 0.9194], ["O", 0.0324, 0.074, 0.6205], ["O", 0.3139, 0.864, 0.8043], ["O", 0.5018, 0.6829, 0.8384], ["Al", 0.9653, 0.9471, 0.7723], ["O", 0.7238, 0.4245, 0.5303], ["O", 0.9377, 0.4638, 0.8749], ["O", 0.6965, 0.5, 0.6284], ["Si", 0.3999, 0.4097, 0.5287], ["O", 0.3055, 0.2943, 0.7792], ["O", 0.1197, 0.3255, 0.7419], ["O", 0.9723, 0.4028, 0.8009], ["O", 0.6179, 0.8494, 0.6082], ["O", 0.5918, 0.1596, 0.5507], ["O", 0.4059, 0.438, 0.969], ["O", 0.1755, 0.7409, 0.7552], ["O", 0.998, 0.2516, 0.8561], ["O", 0.3395, 0.4797, 0.4924], ["Si", 0.1441, 0.6129, 0.7536], ["Al", 0.5535, 0.1413, 0.7409], ["Si", 0.625, 0.7334, 0.8494], ["O", 0.7081, 0.1486, 0.977], ["O", 0.2154, 0.0373, 0.5772], ["O", 0.1029, 0.4592, 0.6746], ["O", 0.4132, 0.6413, 0.6869], ["O", 0.323, 0.2322, 0.8611], ["Al", 0.4456, 0.1725, 0.5231], ["O", 0.2692, 0.6685, 0.8434], ["Al", 0.7685, 0.2071, 0.7737], ["O", 0.0099, 0.2707, 0.6585], ["Si", 0.4947, 0.897, 0.8943], ["Si", 0.9275, 0.6713, 0.7158], ["O", 0.31, 0.6951, 0.4985], ["O", 0.4848, 0.8504, 0.9403], ["Al", 0.1791, 0.9964, 0.7188], ["O", 0.404, 0.19, 0.5742], ["O", 0.3742, 0.8788, 0.4808], ["O", 0.8219, 0.6851, 0.7484], ["O", 0.4802, 0.7728, 0.5418], ["O", 0.5925, 0.2963, 0.6171], ["O", 0.4793, 0.8807, 0.6641], ["O", 0.147, 0.548, 0.7936], ["Al", 0.2161, 0.4823, 0.5881], ["O", 0.888, 0.9757, 0.7225], ["O", 0.8919, 0.6382, 0.8196], ["Si", 0.1625, 0.7223, 0.8669], ["O", 0.3067, 0.3801, 0.5625], ["O", 0.4831, 0.212, 0.9388], ["O", 0.7615, 0.7766, 0.945], ["Si", 0.653, 0.1005, 0.5142], ["Si", 0.173, 0.9177, 0.56], ["O", 0.8824, 0.9281, 0.4844], ["O", 0.3799, 0.6645, 0.9566], ["O", 0.9194, 0.1677, 0.9509], ["O", 0.1459, 0.2318, 0.55], ["Si", 0.9642, 0.9093, 0.6882], ["Al", 0.3737, 0.3222, 0.8224], ["O", 0.1336, 0.0572, 0.8776], ["Al", 0.1856, 0.078, 0.6306], ["O", 0.1545, 0.2384, 0.9131], ["O", 0.8906, 0.8426, 0.7927], ["Al", 0.5359, 0.1775, 0.5985], ["O", 0.5443, 0.2059, 0.8708], ["O", 0.6128, 0.5894, 0.4823], ["O", 0.4839, 0.5167, 0.8967], ["O", 0.1014, 0.3939, 0.6005], ["O", 0.9544, 0.3978, 0.5351], ["Al", 0.827, 0.5596, 0.6321], ["O", 0.3178, 0.3541, 0.6936], ["O", 0.4614, 0.4768, 0.7445], ["O", 0.3799, 0.707, 0.7658], ["O", 0.2603, 0.8556, 0.9643]]}, "definitions": "The barrier for holes is the channel's valence edge less the insulator's, and that for electrons is the insulator's conduction edge less the channel's. By our own rule, the glass's valence edge passes over one filled level for every 20 anions, which in oxides usually puts it 0.2 to 0.7 eV under the highest, and with nitrogen can put it further. Its conduction edge passes over up to as many empty levels that are spread over fewer than ten atoms.", "run_times": ["r²SCAN and HSE06 on the channel's crystal in our DFT code (8 atoms): 52 s on 16 vCPUs (AMD EPYC).", "melt, quench and vibrations of the glass with PET-MAD, 6 runs (116 atoms): 2,317 to 2,415 s each on 4 vCPUs (AMD EPYC).", "r²SCAN relaxation of the glass in our DFT code, 6 runs (116 atoms): 118 to 211 s each on 16 vCPUs (AMD EPYC, Intel Xeon).", "levels of the glass in our DFT code, once with HSE06 and twice with dielectric-dependent PBE0, 6 runs (116 atoms): 167 to 314 s each on 16 vCPUs (AMD EPYC, Intel Xeon).", "melt and quench of the insulator on the channel with PET-MAD, 10 runs (281 atoms): 688 to 1,924 s each on 16 vCPUs (AMD EPYC, Intel Xeon).", "r²SCAN relaxation of the stack in our DFT code, 10 runs (281 atoms): 250 to 526 s each on 16 vCPUs (AMD EPYC, Intel Xeon)."]}